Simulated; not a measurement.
{"formula": "Sr2PuZrN4", "space_group": "P2/m", "property": "relaxed structure and formation energy", "method": {"name": "r²SCAN", "program": "dft", "known_error": "On compounds of Pa to Cm in our tests, with or without rVV10, it missed over 50 measured formation enthalpies by 0.07 to 0.08 eV per atom and 147 volumes by 2.2% on average."}, "notes": ["A learned potential took the relaxation's first steps, and DFT finished it. No distortion of lower symmetry was looked for, except any that an order of spins or orbitals brings, so the crystal may be unstable against one.", "The values with spin–orbit coupling rest on a further run, with no atom moved and the spins started along c. All the others leave it out. With Pa to Cm we haven't tested the coupling's effect on the formation energy against measurement, and it can differ much between functionals and between programs.", "The hull is built from a list of measured and predicted phases of these elements, in the same method. Most of those were relaxed by a learned potential and then loosely by DFT, which in a few left the potential's cell as it was.", "In our tests the cohesive energies of 22 transition metals missed by 0.4 eV per atom on average, and a compound carries its elements' errors in proportion.", "In our tests the cohesive energies of Th to Cm missed by up to 1 eV per atom.", "The density takes Pu's mass number as 244.", "A label such as Sr1 counts that element's sites, in the structure's order.", "Our list of phases has no other structure of this formula, so none was compared.", "A partly filled 5f shell has several states in r²SCAN, and a calculation can end in one that is up to 0.1 eV per atom above the lowest, with another gap and another ranking of the magnetic orders. In our tests, r²SCAN's volumes for metals with moments on plutonium ran from 6% too small to 10% too large.", "The moments on plutonium are the spins alone, without the orbital moment, which opposes the spin and is usually as large or larger. The real moments on plutonium, and their order, may be quite different, and in many such metals they vanish.", "Plutonium has no stable isotope, so this crystal is radioactive.", "r²SCAN can give a metal moments that are too large, or that the real one lacks, and can choose the wrong order."], "caution": "Some of these results are doubtful; see the notes after them.", "values": {"formation_energy_eV_per_atom": -1.426, "energy_above_hull_meV_per_atom": 19, "cohesive_energy_eV_per_atom": 5.39, "band_gap_eV": 0.0, "states_at_fermi_level_per_eV_per_atom": 0.01, "unenhanced_sommerfeld_coefficient_mJ_per_K2_per_mol_of_atoms": 0.02, "density_g_per_cm3": 7.58, "volume_Å3_per_atom": 15.51, "magnetic_order": "ferromagnetic", "kind_of_order_is_decided_in_this_method": false, "net_moment_μB_per_formula_unit": 4.0, "formation_energy_with_spin_orbit_eV_per_atom": -1.45, "band_gap_with_spin_orbit_eV": 0.0, "states_at_fermi_level_with_spin_orbit_per_eV_per_atom": 0.017, "dimensions_of_bonding": 3, "is_polar": false, "nearest_neighbours_Å": {"Zr–N": 2.28, "Pu–N": 2.36, "Sr–N": 2.64}, "neighbours": {"Sr1": "6 N (4 at 2.69 and 2 at 2.72 Å) [SrN₆ octahedron, angles 80 to 100°]", "Sr2": "6 N (2 at 2.64 and 4 at 2.66 Å) [SrN₆ octahedron, angles 80 to 100°]", "Pu": "6 N (4 at 2.36 and 2 at 2.37 Å), 4 Zr at 3.48 Å and 2 Pu at 3.48 Å [PuN₆ octahedron, angles 82 to 98°]", "Zr": "6 N (2 at 2.28 and 4 at 2.32 Å), 4 Pu at 3.48 Å and 2 Zr at 3.48 Å [ZrN₆ octahedron, angles 83 to 97°]", "N1": "1 Zr at 2.28 Å, 2 Pu at 2.36 Å and 3 Sr (2 at 2.66 and 1 at 2.72 Å)", "N2": "2 Zr at 2.32 Å, 1 Pu at 2.37 Å and 3 Sr (1 at 2.64 and 2 at 2.69 Å)"}, "shortest_distances_of_other_pairs_Å": {"Sr–Sr": 3.48, "Sr–Pu": 3.58, "Sr–Zr": 3.58}, "lowest_mixture_of_other_formulas": [{"formula": "SrPuN2", "space_group": "R-3m", "share_of_atoms": 0.5, "formation_energy_eV_per_atom": -1.328, "structure_is_by_analogy": true}, {"formula": "SrZrN2", "space_group": "P4/nmm", "share_of_atoms": 0.5, "formation_energy_eV_per_atom": -1.563, "structure_is_from": "the Materials Project"}], "energy_above_that_mixture_meV_per_atom": 19}, "structure": {"cell": {"a": 6.021, "b": 3.48, "c": 6.247, "beta": 108.56}, "sites": [["Sr", "1a", 0, 0, 0], ["Sr", "1e", 0.5, 0.5, 0], ["Pu", "1f", 0, 0.5, 0.5], ["Zr", "1g", 0.5, 0, 0.5], ["N", "2m", 0.2435, 0, 0.7004], ["N", "2n", 0.2727, 0.5, 0.2987]], "relaxed_in": "r²SCAN", "before_relaxation": {"source": "a calculated one from the Alexandria database", "space_group": "P2/m", "cell": {"a": 5.995, "b": 3.485, "c": 6.266, "beta": 108.42}, "sites": [["Sr", "1a", 0, 0, 0], ["Sr", "1e", 0.5, 0.5, 0], ["Pu", "1f", 0, 0.5, 0.5], ["Zr", "1g", 0.5, 0, 0.5], ["N", "2m", 0.2378, 0, 0.6974], ["N", "2n", 0.2675, 0.5, 0.2992]]}}, "notes_on_the_results": {"notes": ["The states at the Fermi level are averaged over about 0.1 eV. The mesh of k-points doesn't resolve so few, so they and the Sommerfeld coefficient are only rough.", "Through its 6 N, Sr1 shares edges with 6 Sr, 4 Pu and 2 Zr, and corners with 6 Zr. Through its 6 N, Sr2 shares edges with 6 Sr, 2 Pu and 4 Zr, and corners with 6 Pu. Through its 6 N, Pu shares edges with 6 Sr, 2 Pu and 4 Zr, and corners with 6 Sr. Through its 6 N, Zr shares edges with 6 Sr, 4 Pu and 2 Zr, and corners with 6 Sr.", "The formation energy is relative to fcc Sr (ferromagnetic in r²SCAN, unlike the real metal; the moments lower that metal by about 8 meV per Sr atom), distorted δ-Pu (not its usual form, antiferromagnetic in r²SCAN, unlike the real metal), ω-Zr (lower in r²SCAN than its usual form) and N₂ molecules.", "The magnetic order is undecided, since the lowest states are too close to rank with confidence.", "The gap depends on the order: in r²SCAN and on the same k-points, another state, with opposed spins and no net moment, has a gap of 0.28 eV.", "It has no gap, as the valence and conduction bands overlap, by at least 0.10 eV. DFT can miss strong correlation in the 5f bands of plutonium, so the real states at the Fermi level may be quite different.", "With spin–orbit coupling it has no gap, as the valence and conduction bands, of both spins together, overlap by at least 0.10 eV. Without it there is none, as they overlap by at least 0.10 eV. The two overlaps come from different k-points, so a change in them needn't all be the coupling's.", "Its bands, in r²SCAN, touch or overlap only slightly, and that functional can close a real gap."]}, "run_times": {"relaxation_and_ground_state": ["The learned potential PET-OMat, first guess at the structure, which DFT may not use (8 atoms): 11 s on 4 vCPUs (AMD EPYC).", "r²SCAN single point (8 atoms, 80 k-points, spin-polarised): 49 s on 4 vCPUs (Intel Xeon).", "r²SCAN single point, 19 runs (spin-polarised): from 23 s (16 atoms, 192 k-points, light settings) to 2.6 min (32 atoms, 105 k-points, light settings) on 16 vCPUs, summing to 15 min.", "r²SCAN relaxation, 2 runs (spin-polarised): 2.4 min (8 atoms, 320 k-points, 9 steps) and 5.0 min (32 atoms, 42 k-points, 7 steps) on 16 vCPUs (Intel Xeon).", "r²SCAN single point with band energies, 4 runs (8 atoms, 672 k-points, spin-polarised): from 49 s (bands at 27 k-points) to 72 s (bands at 11 k-points) on 16 vCPUs (Intel Xeon), summing to 4.3 min.", "r²SCAN single point with density of states (8 atoms, 150 k-points, 1,200-point k-mesh for the density of states, spin-polarised): 55 s on 16 vCPUs (Intel Xeon).", "r²SCAN+SOC single point with density of states (8 atoms, 150 k-points, 1,200-point k-mesh for the density of states): 2.5 min on 16 vCPUs (Intel Xeon).", "r²SCAN+SOC single point with band energies (8 atoms, 150 k-points, bands at 18 k-points): 1.7 min on 16 vCPUs (Intel Xeon).", "Together these used 8.5 vCPU-hours."]}}